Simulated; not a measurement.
{"formula": "Mg6FeGa2", "space_group": "P-62m", "property": "electric field gradients and quadrupole couplings", "method": {"name": "r²SCAN", "program": "dft", "known_error": "In our tests on 74 crystals, none a known magnet or with a U, 83 quadrupole couplings lay typically 10% from the measured ones, but small ones can be far off, and in four salts with nearly degenerate d orbitals Fe's Mössbauer splittings were mostly 1.6 to 3 times too large."}, "notes": ["The gradients are for atoms at rest. Vzz is the tensor's principal value of largest size. A coupling is the size of eQVzz/h, for the isotope's tabulated quadrupole moment Q (Stone, IAEA, INDC(NDS)-0833, 2021). A site's number counts its element's sites in the structure's order.", "The remaining notes are on the crystal's structure and ground state.", "r²SCAN puts the magnetic metals Cr, Fe and Co too low in energy beside many of their compounds, so one that has been made can seem unstable, most of all where that element is among its competing phases.", "r²SCAN can give a metal moments that are too large, or that the real one lacks, and can choose the wrong order."], "caution": "Some of these results are doubtful; see the notes after them.", "structure": {"cell": {"a": 7.979, "c": 3.096}, "sites": [["Mg", "3f", 0.3677, 0, 0], ["Mg", "3g", 0.7145, 0, 0.5], ["Fe", "1a", 0, 0, 0], ["Ga", "2d", "1/3", "2/3", 0.5]], "relaxed_in": "r²SCAN", "starting_structure": "a calculated one from the Alexandria database"}, "values": {"sites": {"Mg1": {"Vzz_1e21_V_per_m2": -0.47, "asymmetry": 0.46, "isotope": "25Mg", "quadrupole_coupling_size_MHz": 2.26, "highest_NQR_line_MHz": 0.652}, "Mg2": {"Vzz_1e21_V_per_m2": -0.57, "asymmetry": 0.41, "isotope": "25Mg", "quadrupole_coupling_size_MHz": 2.76, "highest_NQR_line_MHz": 0.804}, "Fe": {"Vzz_1e21_V_per_m2": 1.72, "asymmetry": 0.37}, "Ga": {"Vzz_1e21_V_per_m2": 7.15, "asymmetry": 0.17, "Vzz_axis": "along c (towards a neighbouring Ga)", "isotope": "69Ga", "quadrupole_coupling_size_MHz": 29.6, "highest_NQR_line_MHz": 14.8}}}, "ground_state": {"method": "r²SCAN", "program": "dft", "energy_above_hull_meV_per_atom": 111, "magnetic_order": "antiferromagnetic"}, "notes_on_the_results": {"notes": ["At Ga, a coarser mesh of k-points changes the gradient by 5%.", "By Löwdin's projections, Ga's p orbital along the axis of Vzz holds 0.83 electrons, and the two across it 1.25 each on average. These counts move charge from anions to cations, so they compare only between sites with like neighbours, and to about 0.03 electron. In our tests such counts followed large changes of a gradient, but not always those of about 10%.", "At Mg1, Mg2 and Fe, a coarser mesh of k-points may change the gradient by up to a quarter, or by 0.04 × 10²¹ V/m² where it is small.", "The gradients are those of the magnetic state, whose order, uneven filling of the orbitals or slight distortion can give a site a gradient or an asymmetry that the structure's symmetry forbids. Where it makes a site's atoms differ, the largest is given. Vzz runs from −0.47 to −0.38 at Mg1 and from −0.57 to +0.54 at Mg2. An NQR line leaves out the hyperfine field of that order, which would split it.", "The remaining notes are on the crystal's structure and ground state.", "In its magnetic order, a distortion shifts atoms by up to 0.02 Å, which is averaged out in the structure that is given."]}, "run_times": {"this_property": ["r²SCAN single point with electric field gradients, 2 runs (18 atoms, spin-polarised): 47 s (270 k-points) and 77 s (540 k-points) on 16 vCPUs (AMD EPYC).", "r²SCAN single point (18 atoms, 270 k-points, spin-polarised): 1.9 min on 16 vCPUs (Intel Xeon).", "Together these used 64 vCPU-minutes."]}}